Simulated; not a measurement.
{"formula": "SrCaFeNbO6", "space_group": "F-43m", "property": "Bader charges", "method": {"name": "r²SCAN+U (U = 2.5 eV on Fe), with Bader's analysis of the density", "program": "our DFT code", "known_error": "In our tests on over 100 crystals, our DFT code's and VASP's mean charges of an element differed by 0.01 e in the median, and by about 0.3 e at most, in perchlorates, where our DFT code's match a calculation with all the electrons."}, "notes": ["A Bader charge is not an oxidation state: in a salt it's usually smaller, and in an alloy it also counts how the atoms share the space.", "Our own script averages the atoms' charges, and gives any maximum of the density on a bond between two like atoms of a non-metal or metalloid to those atoms.", "The remaining notes are on the crystal's structure and ground state.", "In our tests on oxides, the gap in r²SCAN with a U missed measured ones by 0.5 eV on average, and was about as often too wide as too narrow.", "r²SCAN+U can choose the wrong magnetic order, or give one to a crystal that really has none."], "structure": {"cell": {"a": 7.909}, "sites": [["Sr", "4a", 0, 0, 0], ["Ca", "4b", 0.5, 0.5, 0.5], ["Fe", "4c", 0.25, 0.25, 0.25], ["Nb", "4d", 0.75, 0.75, 0.75], ["O", "24g", 0.5013, 0.25, 0.25]], "relaxed_in": "r²SCAN+U (U = 2.5 eV on Fe)", "starting_structure": "a calculated one from the Materials Project"}, "values": {"mean_charges_e": {"Sr": 1.64, "Ca": 1.66, "Fe": 1.96, "Nb": 2.85, "O": -1.35}, "mean_basin_volumes_Å3": {"Sr": 15.9, "Ca": 12.9, "Fe": 7.1, "Nb": 8.5, "O": 13.2}}, "ground_state": {"method": "r²SCAN+U", "program": "our DFT code", "energy_above_hull_meV_per_atom": 59, "magnetic_order": "antiferromagnetic"}, "run_times": {"this_property": ["Our DFT code, r²SCAN+U single point with Bader charges (20 atoms, 196 k-points, spin-polarised): 30 s on 16 vCPUs (AMD EPYC)."]}}